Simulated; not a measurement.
{"formula": "Al2CO", "space_group": "I-42d", "property": "Bader charges", "method": {"name": "r²SCAN, with Bader's analysis of the density", "program": "our DFT code", "known_error": "In our tests on over 100 crystals, our DFT code's and VASP's mean charges of an element differed by 0.01 e in the median, and by about 0.3 e at most, in perchlorates, where our DFT code's match a calculation with all the electrons."}, "notes": ["A Bader charge is not an oxidation state: in a salt it's usually smaller, and in an alloy it also counts how the atoms share the space.", "Our own script averages the atoms' charges, and gives any maximum of the density on a bond between two like atoms of a non-metal or metalloid to those atoms.", "The remaining notes are on the crystal's structure and ground state.", "The gap in r²SCAN is typically 20 to 30% too narrow, by our tests."], "values": {"mean_charges_e": {"Al": 2.42, "C": -3.03, "O": -1.81}, "mean_basin_volumes_Å3": {"Al": 4.2, "C": 21.2, "O": 15.1}}, "structure": {"cell": {"a": 4.413, "c": 9.179}, "sites": [["Al", "8d", 0.2392, 0.25, 0.125], ["C", "4a", 0, 0, 0], ["O", "4b", 0, 0, 0.5]], "relaxed_in": "r²SCAN", "starting_structure": "a calculated one from the Alexandria database"}, "ground_state": {"method": "r²SCAN", "program": "our DFT code", "energy_above_hull_meV_per_atom": 102, "magnetic_order": "none"}, "notes_on_the_results": {"notes": ["The remaining notes are on the crystal's structure and ground state.", "Another structure of this formula, one from the Materials Project in space group Pna2_1, lies 20 meV per atom below the crystal."]}, "run_times": {"this_property": ["Our DFT code, r²SCAN single point with Bader charges (8 atoms, 400 k-points): 7 s on 4 vCPUs (AMD EPYC)."]}}